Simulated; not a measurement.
{"material": "amorphous LaNbO₄ on Si", "family": "amorphous insulators on silicon, germanium and other cubic channels", "design": {"channel": "Si", "host": "Nb", "guest": "La", "share": 0.5, "nitrogen": 0}, "what": "one cell of amorphous LaNbO₄", "formula": "La16Nb16O64", "method": "Quenched from the melt with the learned potential PET-MAD, which also gave the vibrations, and relaxed with its cell in r²SCAN (our DFT code). The gap with vibrations is from one snapshot, so its difference from the gap at rest is noisy. A gap is at Γ. It passes over one filled level for every 20 anions, and up to as many empty ones that are spread over fewer than ten atoms. The number of empty levels that are passed over is 1 in r²SCAN, 1 in HSE06, and in dielectric-dependent PBE0 1 at rest and 3 in the snapshot. So those four gaps may not all end on the same level. With 1 empty level passed over in each, and the same filled ones, the gaps would be 4.08, 5.15, 5.94 and 5.42 eV. Our DFT code is version 0.2.0, and VASP is version 6.6.1, in our patched build r10. PET-MAD gives forces in two ways, as the gradient of its energy and by a quicker direct prediction, which needn't agree with it. This cell was quenched with the gradient, and the glasses in the method's own check against measurements with the direct forces. The optical permittivity is from r²SCAN in VASP.", "check_against_measurements": {"summary": "This method failed its check, against internal photoemission from one group on 12 channels and photoemission from seven groups on silicon. Between channels, a change in the insulator's conduction edge over the channel's valence edge was 0.68 eV off (root mean square), where 0.5 was allowed and predicting no change gives 0.70. A change of insulator was 0.69 eV off for electrons, against 0.64, and 0.87 for holes, against 0.92. Without silica, both were about twice as far off as predicting no change. Against internal photoemission, the conduction edges of insulators other than silica lay 0.5 eV too low on silicon, on average, and 0.5 eV too high on germanium. Barriers for holes were 0.7 eV too high on average, and Al₂O₃'s and HfO₂'s on silicon 0.9 to 2.3 eV too high. Nine of the alloy channels weren't compared, SiGe among them. The channel's gap, which the barrier for electrons subtracts, is unchecked, as are the density, the permittivity and the bonds.", "properties": {}}, "caveats": ["By our own rule, a cell is partly crystallised if its cations' strongest Bragg peak is over half a perfect crystal's. Glassy ones have 0.15 to 0.4 of it, and some lie between.", "The hybrid's gaps of these glasses can miss those of real films by about 2 eV either way. Silica's is 9.9 eV against a measured 8.9 (Afanas'ev and Stesmans, 2000)."], "quench_ps": 13.8, "partly_crystallised": false, "density_g_cm3": 5.057, "optical_permittivity_zz": 3.956, "gap_ev": {"r2scan": 4.084, "hse06": 5.151, "dielectric_dependent_pbe0": 5.944, "dielectric_dependent_pbe0_with_vibrations": 5.706}, "cations": {"La": {"anions_around": 6.938, "median_bond_angstrom": 2.486}, "Nb": {"anions_around": 5.312, "median_bond_angstrom": 1.933}}, "largest_force_left_ev_angstrom": 0.027, "structure_from_learned_potential": {"lattice_angstrom": [[11.588, 0.0, 0.0], [0.0, 11.588, 0.0], [0.0, 0.0, 11.588]], "sites_fractional": [["O", 0.4328, 0.5453, 0.9781], ["La", 0.2098, 0.2019, 0.0897], ["O", 0.1156, 0.7821, 0.959], ["O", 0.5483, 0.0428, 0.0803], ["Nb", 0.9161, 0.2562, 0.7633], ["O", 0.4099, 0.2273, 0.1776], ["O", 0.0671, 0.3043, 0.7877], ["Nb", 0.5163, 0.6904, 0.4449], ["O", 0.0347, 0.8905, 0.1804], ["O", 0.2318, 0.6073, 0.8475], ["O", 0.8767, 0.676, 0.5677], ["O", 0.9892, 0.7986, 0.7483], ["O", 0.008, 0.2854, 0.1322], ["O", 0.5913, 0.2507, 0.9823], ["La", 0.1699, 0.4619, 0.6955], ["La", 0.5014, 0.0852, 0.8784], ["O", 0.3809, 0.474, 0.6854], ["O", 0.3983, 0.2985, 0.4732], ["Nb", 0.2753, 0.1665, 0.5116], ["O", 0.2219, 0.8802, 0.7685], ["O", 0.9539, 0.1041, 0.7721], ["O", 0.3431, 0.6661, 0.3928], ["Nb", 0.5694, 0.6311, 0.05], ["Nb", 0.7463, 0.3193, 0.5603], ["La", 0.4114, 0.0045, 0.2459], ["O", 0.6013, 0.3923, 0.6037], ["O", 0.6649, 0.9489, 0.8593], ["O", 0.5814, 0.3766, 0.1987], ["O", 0.8268, 0.4571, 0.1313], ["O", 0.4717, 0.6336, 0.1984], ["O", 0.7061, 0.8708, 0.6094], ["O", 0.4947, 0.2521, 0.7506], ["Nb", 0.442, 0.3444, 0.63], ["La", 0.7678, 0.5729, 0.3], ["O", 0.5384, 0.5339, 0.4008], ["Nb", 0.8638, 0.3174, 0.0807], ["O", 0.3849, 0.0622, 0.4508], ["O", 0.8854, 0.9003, 0.9644], ["Nb", 0.3193, 0.692, 0.235], ["Nb", 0.0349, 0.9046, 0.0261], ["O", 0.9174, 0.2941, 0.5992], ["O", 0.7977, 0.4761, 0.7132], ["O", 0.2791, 0.2589, 0.6525], ["O", 0.8482, 0.3119, 0.9152], ["Nb", 0.2725, 0.5164, 0.975], ["O", 0.7018, 0.1865, 0.4906], ["O", 0.7363, 0.9601, 0.3968], ["O", 0.1505, 0.6628, 0.2547], ["Nb", 0.109, 0.5114, 0.1955], ["La", 0.8435, 0.9298, 0.7569], ["Nb", 0.5711, 0.2257, 0.1424], ["O", 0.266, 0.3682, 0.9359], ["O", 0.9098, 0.15, 0.3535], ["Nb", 0.135, 0.7471, 0.7871], ["O", 0.7457, 0.2463, 0.7234], ["La", 0.5781, 0.0134, 0.5224], ["Nb", 0.7705, 0.0941, 0.2981], ["O", 0.6885, 0.6954, 0.1447], ["La", 0.0724, 0.9954, 0.3459], ["O", 0.1513, 0.1939, 0.4201], ["La", 0.0059, 0.3414, 0.4078], ["La", 0.3058, 0.8589, 0.5711], ["O", 0.33, 0.8336, 0.1745], ["O", 0.1006, 0.5104, 0.037], ["Nb", 0.8135, 0.8271, 0.4721], ["La", 0.6459, 0.3872, 0.8388], ["O", 0.2092, 0.0472, 0.598], ["La", 0.0682, 0.676, 0.4531], ["La", 0.4143, 0.4194, 0.2958], ["La", 0.5739, 0.7892, 0.7608], ["O", 0.8874, 0.7443, 0.3534], ["O", 0.4792, 0.704, 0.5981], ["O", 0.8138, 0.9991, 0.1848], ["O", 0.5475, 0.7657, 0.9686], ["La", 0.6997, 0.8934, 0.0539], ["O", 0.1016, 0.4798, 0.5142], ["O", 0.9796, 0.5171, 0.2959], ["Nb", 0.8698, 0.6198, 0.7189], ["O", 0.2251, 0.0653, 0.2256], ["O", 0.0929, 0.0491, 0.9836], ["O", 0.6759, 0.7136, 0.4269], ["O", 0.3144, 0.1177, 0.9286], ["La", 0.1771, 0.1021, 0.7941], ["O", 0.481, 0.8541, 0.4058], ["O", 0.287, 0.5411, 0.1481], ["O", 0.6011, 0.1273, 0.2874], ["O", 0.801, 0.409, 0.4367], ["O", 0.7589, 0.2198, 0.1616], ["O", 0.476, 0.9547, 0.6867], ["O", 0.0161, 0.5803, 0.7727], ["O", 0.7688, 0.7191, 0.7948], ["O", 0.1813, 0.3834, 0.2603], ["O", 0.1721, 0.8506, 0.4284], ["O", 0.936, 0.9108, 0.5235], ["O", 0.1836, 0.6947, 0.6351], ["O", 0.6624, 0.5398, 0.9607]]}, "structure_after_r2scan": {"lattice_angstrom": [[11.873, 0.112, 0.132], [0.112, 11.266, -0.006], [0.132, -0.006, 11.621]], "sites_fractional": [["O", 0.4249, 0.5442, 0.9766], ["La", 0.2115, 0.2067, 0.0933], ["O", 0.1031, 0.7951, 0.9594], ["O", 0.5454, 0.0338, 0.084], ["Nb", 0.919, 0.2633, 0.7573], ["O", 0.4165, 0.2284, 0.1762], ["O", 0.0658, 0.3132, 0.7709], ["Nb", 0.5175, 0.6876, 0.4422], ["O", 0.0287, 0.9048, 0.1852], ["O", 0.2295, 0.6173, 0.8489], ["O", 0.8757, 0.6727, 0.5757], ["O", 0.9845, 0.8072, 0.7487], ["O", 0.0103, 0.2997, 0.1294], ["O", 0.597, 0.2381, 0.9799], ["La", 0.1787, 0.4717, 0.6911], ["La", 0.4947, 0.0774, 0.881], ["O", 0.3875, 0.4815, 0.6865], ["O", 0.4037, 0.3077, 0.4759], ["Nb", 0.2804, 0.1736, 0.5148], ["O", 0.2148, 0.887, 0.7696], ["O", 0.9629, 0.1074, 0.771], ["O", 0.3507, 0.6459, 0.3936], ["Nb", 0.5566, 0.6276, 0.0458], ["Nb", 0.7481, 0.3118, 0.5591], ["La", 0.4117, 0.0032, 0.2456], ["O", 0.609, 0.3929, 0.6129], ["O", 0.6625, 0.948, 0.8593], ["O", 0.5835, 0.3788, 0.1888], ["O", 0.822, 0.463, 0.1225], ["O", 0.4608, 0.6268, 0.1941], ["O", 0.7139, 0.8738, 0.6141], ["O", 0.4964, 0.2476, 0.7507], ["Nb", 0.4492, 0.3478, 0.6321], ["La", 0.7587, 0.5677, 0.2968], ["O", 0.5544, 0.5311, 0.3882], ["Nb", 0.8671, 0.3192, 0.0783], ["O", 0.3894, 0.0666, 0.4519], ["O", 0.8811, 0.916, 0.9669], ["Nb", 0.3121, 0.6891, 0.2415], ["Nb", 0.025, 0.9212, 0.0308], ["O", 0.9145, 0.2842, 0.5897], ["O", 0.8164, 0.4628, 0.7225], ["O", 0.2865, 0.2657, 0.6563], ["O", 0.8521, 0.3066, 0.9135], ["Nb", 0.268, 0.5203, 0.9742], ["O", 0.7003, 0.1804, 0.4859], ["O", 0.7385, 0.957, 0.4], ["O", 0.1486, 0.6585, 0.2652], ["Nb", 0.1065, 0.5074, 0.1955], ["La", 0.8379, 0.9435, 0.7625], ["Nb", 0.5751, 0.2211, 0.1412], ["O", 0.2588, 0.369, 0.9306], ["O", 0.9111, 0.1464, 0.3456], ["Nb", 0.1263, 0.7545, 0.7906], ["O", 0.7526, 0.2299, 0.7195], ["La", 0.5772, 0.0091, 0.5215], ["Nb", 0.7721, 0.0927, 0.2969], ["O", 0.6713, 0.6913, 0.1429], ["La", 0.0823, 0.9996, 0.3528], ["O", 0.1562, 0.1999, 0.4283], ["La", 0.0045, 0.3417, 0.4092], ["La", 0.3056, 0.8554, 0.5772], ["O", 0.3251, 0.832, 0.1765], ["O", 0.1018, 0.5201, 0.0373], ["Nb", 0.814, 0.8223, 0.4732], ["La", 0.6518, 0.3738, 0.8377], ["O", 0.2161, 0.0512, 0.6014], ["La", 0.063, 0.6813, 0.4575], ["La", 0.4198, 0.422, 0.2928], ["La", 0.5823, 0.7822, 0.757], ["O", 0.8778, 0.7295, 0.3542], ["O", 0.4804, 0.7027, 0.5958], ["O", 0.8043, 0.988, 0.1863], ["O", 0.5391, 0.7664, 0.9636], ["La", 0.6959, 0.8857, 0.0518], ["O", 0.0953, 0.4838, 0.5175], ["O", 0.976, 0.5118, 0.2917], ["Nb", 0.8761, 0.6166, 0.7266], ["O", 0.2299, 0.0703, 0.2302], ["O", 0.0864, 0.0664, 0.9887], ["O", 0.673, 0.717, 0.4351], ["O", 0.3112, 0.1141, 0.9311], ["La", 0.1773, 0.1119, 0.7967], ["O", 0.4792, 0.8506, 0.3983], ["O", 0.2806, 0.5405, 0.1477], ["O", 0.6053, 0.1264, 0.2851], ["O", 0.798, 0.4056, 0.4361], ["O", 0.7634, 0.22, 0.1598], ["O", 0.4792, 0.9497, 0.6887], ["O", 0.0209, 0.5858, 0.7796], ["O", 0.7728, 0.7161, 0.8023], ["O", 0.1805, 0.3771, 0.258], ["O", 0.1861, 0.847, 0.4258], ["O", 0.945, 0.8981, 0.5061], ["O", 0.1791, 0.6972, 0.6369], ["O", 0.6504, 0.5358, 0.9535]]}, "run_times": ["r²SCAN and HSE06 on the channel's crystal in our DFT code (8 atoms): 26 s on 16 vCPUs (Intel Xeon).", "melt and quench of the insulator on the channel with PET-MAD, 10 runs (212 atoms): 579 to 1,297 s each on 16 vCPUs (AMD EPYC, Intel Xeon).", "r²SCAN relaxation of the stack in our DFT code, 10 runs (212 atoms): 162 to 468 s each on 16 vCPUs (AMD EPYC, Intel Xeon).", "melt, quench and vibrations of the glass with PET-MAD, on its energy's gradient, 6 runs (96 atoms): 1,839 to 2,223 s each on 4 vCPUs (Intel Xeon).", "r²SCAN relaxation of the glass in our DFT code, 6 runs (96 atoms): 202 to 1,079 s each on 16 vCPUs (AMD EPYC, Intel Xeon).", "levels of the glass in our DFT code, once with HSE06 and twice with dielectric-dependent PBE0, 6 runs (96 atoms): 278 to 300 s each on 16 vCPUs (AMD EPYC)."]}